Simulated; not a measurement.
{"formula": "ScNiCu", "space_group": "Cmcm", "property": "orbital make-up of the electronic states", "method": {"name": "r²SCAN, with Löwdin's projections of the states", "program": "our DFT code", "known_error": "In our tests on 61 crystals, our DFT code and VASP agreed within 0.05 eV on a centre and 1 point on a share nine times in ten, but another choice of orbitals often changes a share by 10 to 60% of itself, and typically moves a centre by 0.1 eV, or by 0.3 for an early metal's d and 0.7 for a metal's p."}, "notes": ["Our DFT code projects the states on free atoms' orbitals, made orthogonal by Löwdin's method, and our own script averages over energy, so counts and shares are approximate.", "A shell's centre is the mean energy of the middle 80% of its filled states, over all its element's atoms, and its marks are the means around their 10% and 90% points. Its count includes its share of the bonds, so a formally empty shell has one too.", "Energies are from the Fermi level, and states are counted down to −12 eV, or −17 for Sc 3d. A shell may have gaps between its marks, so its centre is a mean and needn't be a level. Weight in a distant band can pull a mark far out, and the centre too.", "Densities of states are of both spins, and are converged to about 5%, except beside narrow peaks and in dips. Those at the Fermi level are averaged over about 0.1 eV, so beside a steep edge they take in its tail.", "The rest of the states lies in shells that aren't named, such as most elements' outer s, or in no orbital, as between the atoms. Most metals' empty p shells aren't projected on, so their neighbours' counts and shares take in part of that weight.", "The d shell of Sc is wide enough to take in part of the neighbours' states, so its weight in the filled states and at the Fermi level can be too high."], "values": {"filled_shells": {"Sc 3d": {"electrons_per_atom": 1.9, "centre_eV": -2.12, "lower_mark_eV": -4.4, "upper_mark_eV": -0.2}, "Ni 3d": {"electrons_per_atom": 8.9, "centre_eV": -1.92, "lower_mark_eV": -3.4, "upper_mark_eV": -1.2}, "Cu 3d": {"electrons_per_atom": 9.7, "centre_eV": -3.22, "lower_mark_eV": -4.1, "upper_mark_eV": -1.7}}, "states_at_the_fermi_level_per_eV_per_atom": 0.67, "mean_states_per_eV_per_atom_in_ranges_from_the_fermi_level": {"−1.5 to 0 eV": 0.91, "−0.3 to 0 eV": 0.67, "0 to 0.3 eV": 0.65, "0 to 1.5 eV": 0.7}, "shares_at_the_fermi_level_percent": {"Sc 3d": 41, "Ni 3d": 17, "Cu 3d": 10, "the rest": 32}, "states_at_the_fermi_level_per_eV_per_atom_of_its_element": {"Sc 3d": 0.82, "Ni 3d": 0.34, "Cu 3d": 0.2}}, "structure": {"cell": {"a": 3.939, "b": 8.754, "c": 5.051}, "sites": [["Sc", "4c", 0, 0.2937, 0.25], ["Ni", "4c", 0, 0.5885, 0.25], ["Cu", "4a", 0, 0, 0]], "relaxed_in": "r²SCAN", "starting_structure": "a calculated one from the Alexandria database"}, "ground_state": {"method": "r²SCAN", "program": "our DFT code", "energy_above_hull_meV_per_atom": 14, "magnetic_order": "none"}, "notes_on_the_results": {"notes": ["Within 1.5 eV of the Fermi level the density of states, per eV and atom and averaged over about 0.1 eV, is highest (3.93) at the lower end of that range. Within 1.5 eV of the Fermi level it is lowest (0.46) at −0.55 eV."]}, "run_times": {"this_property": ["Our DFT code, r²SCAN single point with density of states (6 atoms, 700 k-points, 4,212-point k-mesh for the density of states): 17 s on 16 vCPUs (AMD EPYC)."]}}